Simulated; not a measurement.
{"defect": "one of the stack's own Ge–Ge bonds", "passivant": "H", "place": "1.1 Å into the Ge from interface 1, Ge(001) under GeO₂", "stack": "GeO₂ on Ge(001)", "series": ["the passivants of one bond (at Ge89–Ge96, one of the stack's own Ge–Ge bonds) in a stack of GeO₂ on Ge(001), by the passivant"], "model": "The clean cell has 193 atoms and is 11.4 × 11.4 Å in the plane. It repeats 18 Å of Ge and 11 Å of amorphous GeO₂, with no vacuum. In the plane the Ge has r²SCAN's lattice constant (a = 5.677 Å). The film is one small, fully bonded network of about 3.6 g/cm³, which stands in for the glass. The channel's atoms with one, two and three bonds to O number 4, 4 and 0 at interface 1, and 1, 4 and 3 at interface 2. The cell is one of 48 networks that were annealed by switching bonds under a model of springs, with six H atoms on chosen sorts of site. The learned potential PET-MAD relaxed the lowest, and r²SCAN chose among eight for a low energy, a clean gap, a small field in the channel and a usual density. The cell was aged until 47 anneals and pushes with PET-MAD proposed nothing that r²SCAN put 0.01 eV lower. r²SCAN then relaxed its atoms and its period. A real interface has many local structures, and this is only one.", "method": "Plane-wave PAW DFT in our DFT code, with waves that fade out about a cutoff of 510 eV and end at 561, the one k-point (¼, ¼, ¼) and 0.01 eV of Gaussian smearing. The meta-GGA r²SCAN and the screened hybrid HSE06 each relaxed all the atoms, at a fixed lattice. The learned potential PET-MAD, which knows no charge, relaxed 44 starts of the bare defect and 126 with the passivant, and proposed their forms. Rough neutral single points, and then the relaxed states' orbitals, suggested which charges could be stable with the Fermi level between about -1.6 and 1.6 eV on HSE06's scale below. No charge past ±4 was tried, nor past ±2 in a cell that differs from the clean one only by an O atom or an added H. r²SCAN relaxed the likeliest forms, and any that were built by rule, with the charge +2, +1 or 0 when bare and +2, +1, 0 or −1 with the passivant. In each charge that the bare defect or the passivated one held, it also relaxed any new form among the lowest two that another learned potential found from those forms and 32 or more distortions. For the bare and the passivated defect that search had two rounds, whose starts and forms are counted together, repeats included. The second had more and other distortions, and handed up to twice as many forms to r²SCAN. HSE06 relaxed the lowest of them, and further starts. Each charge's lowest state was then solved again with a free spin and a search for lower electronic states. A charge counts only if it stays at the defect, and its periodic images are removed by this study's own solution of Komsa and Pasquarello's model for layered dielectrics. The single points are only of the charges that HSE06 holds. So small a cell can't show a shallow level. A layer's band edges are calculated apart, in the same functional on a k-mesh, and lined up by the potential at its inner atoms. They are the bulk material's, and lack a thin layer's confinement, though a monolayer's are those of the lone sheet. A crystal's have r²SCAN's shift from spin–orbit coupling, which nothing else has, and a glass's lie in the tails of its bands. No energy has vibrations or temperature.", "known_errors": "Against 10 measured activation energies of H₂'s reaction with dangling bonds and of the H's loss, with zero-point terms, HSE06 was 0.35 eV off on average (16% of their size). That missed our marks, but beat predicting no change between like cases. The others' mean misses were: HISS 0.36 eV (17%), r²SCAN 0.39 eV (18%). At the Si and Ge of a channel, its barriers counted from H₂ in the gas were on average 0.33 eV too low (21%), and its energies to free an H atom 0.48 eV too high (18%). Some of the measured barriers count from H₂ dissolved in the oxide, which could move that first error by 0.1 eV (6%) either way. Those are all in Si, SiGe, SiC or SiO₂, and no other material's, passivant's or step's energy was checked. r²SCAN's anharmonic X–H stretches were on average 2.6% from 12 measured ones, some of them on free surfaces. That failed our check, as it did no better between like cases than predicting no change. Against 10 measured levels of dangling bonds at Si and SiC under SiO₂, HSE06 was 0.58 eV off on average (28% of the gap). That failed our check, as it did no better between like cases than predicting no change. On Si its +1/0 levels were on average 0.31 eV too low (28%), and its 0/−1 levels 0.13 eV too high (12%). On SiC those of a C adatom over a second-layer C, which may not be the measured centre, were 2.01 eV too high (62%). Against 46 measured levels of main-group defects in bulk crystals, placed in the middle of such stacks' channels, HSE06 gave a value for 43, and was 0.13 eV off on average (7% of the gap). That missed our marks, but beat predicting no change between like cases. Against 24 measured levels of transition metals placed likewise, HSE06 was 0.18 eV off on average (13% of the gap). That passed our check. Against 9 measured levels in insulators, which are less surely assigned, HSE06 gave a value for 7, and was 0.54 eV off on average (8% of the insulator's calculated gap), mostly too low. That missed our marks, but beat predicting no change between like cases. Against 36 measured valence offsets at insulators, HSE06 was 0.73 eV off on average (36% of their size), mostly too low. That missed our marks, but beat predicting no change between like cases. HSE06's isotropic hyperfine couplings were a median of 22% from 9 measured ones. That missed our marks, but beat predicting no change between like cases. This stack's HSE06 barrier for holes from Ge into amorphous GeO₂, as a mean over its interfaces, is 0.64 eV (16%) under the median of 3 laboratories' measurements, which span 0.9 eV. A 4×4 k-mesh moved r²SCAN's formation energies of seven defects by up to 0.03 eV (about 1%) in a stack on Si that is 12 Å wide, and a Si vacancy's by 0.18 eV (about 5%) in one of 11 Å. The search for forms had one round unless the method says two, and it can miss a lower one, above all in a glass. After one round, a harder search put some charge over 0.1 eV lower in r²SCAN in 18 of 70 random defects, by 0.55 eV on average (19% of those formation energies) and up to 1.3. After two, a third round did so in 8 of 50 others, by 0.47 eV on average (23% of those formation energies) and up to 1.0. A state with fewer than two unpaired electrons had our DFT code's light search for lower electronic states, and its standard one lowered none of 180 such states. In 139 defects, VASP's r²SCAN levels on the same structures differed by 0.02 eV on average (0.8% of the first layer's HSE06 gap). In 73 cases drawn at random, a wider search from another seed found a passivated form over 0.1 eV lower in r²SCAN for 21, by up to 3.44 eV (74% of its binding energy). In 69 cases, VASP's r²SCAN binding energy on the same structures differed by 0.03 eV on average (0.5%).", "notes": ["In HSE06's charge +1 the passivant has left the defect's own atoms, and bonds to O192.", "In HSE06's charge 0 the passivant has left the defect's own atoms, and bonds to O192.", "In HSE06's charge −1 the passivant has left the defect's own atoms, and bonds to O192.", "In HSE06's charge 0 and −1 the named bond is still whole, and another has broken.", "The lone interstitial: In HSE06's charge +1 it brings the new bonds Ge50–H194 and Ge58–H194. In HSE06's charge −1 it brings the new bond Ge58–H194.", "Bare: Other charges were tried only in r²SCAN, which gave none that HSE06 took up. This cell can't show a shallow level.", "With the passivant: In HSE06 these atoms have left their sites in the clean stack, by up to 1.8 Å: in charge 0 and −1, O152, O188 and O192. The energies and levels of such a charge include that rearrangement."], "conventions": "Edges, levels and orbitals count from each functional's own valence edge of Ge, where that layer comes nearest to the bare defect, though a lone interstitial inside that layer counts from the edge at its own place. A built-in field makes that edge vary with depth, which moves any energy that changes the charge. A binding energy is what it takes to remove the passivant, and a reaction energy is negative where passivation gives energy off. An energy at an edge or at mid-gap has the Fermi level there in Ge, and each defect in its lowest held charge. Atoms keep their numbers in the clean stack, added ones follow those, and z runs across the layers. Each near atom is at its periodic image nearest the defect, so a bond may cross the cell's edge. An IAO charge is an atom's charge in our DFT code's intrinsic atomic orbitals.", "band_edges_eV": {"HSE06": {"Ge": {"valence": 0.0, "conduction": 0.67}, "amorphous GeO₂": {"valence": -3.55, "conduction": 1.64}}, "HISS": {"Ge": {"valence": 0.0, "conduction": 0.93}, "amorphous GeO₂": {"valence": -4.05, "conduction": 2.23}}, "TASK": {"Ge": {"valence": 0.0, "conduction": 0.73}, "amorphous GeO₂": {"valence": -3.13, "conduction": 2.1}}, "r²SCAN": {"Ge": {"valence": 0.0, "conduction": 0.26}, "amorphous GeO₂": {"valence": -2.88, "conduction": 1.06}}, "G₀W₀ from HSE06, in the bulk crystal, on HSE06's scale, with no like correction to the defect's levels": {"known_error": "G₀W₀'s edges aren't shown to be better than the hybrids'.", "Ge": {"valence": -0.51, "conduction": 0.27}}}, "binding_energy_eV": {"against a free H atom": {"with both in charge 0": {"HSE06": 1.99, "HISS": 2.0, "r²SCAN": 2.06}, "at the valence edge": {"HSE06": 2.44, "HISS": 2.56, "r²SCAN": 2.28}, "at mid-gap": {"HSE06": 2.25, "HISS": 2.2, "r²SCAN": 2.32}, "at the conduction edge": {"HSE06": 2.58, "HISS": 2.66, "r²SCAN": 2.45}}, "against interstitial H, as found at one place 6.3 Å into the Ge": {"at the valence edge, where HSE06 gives that the charge +1": {"HSE06": 1.44, "r²SCAN": 1.33}, "at mid-gap, where HSE06 gives that the charge −1": {"HSE06": 1.58, "r²SCAN": 1.5}, "at the conduction edge, where HSE06 gives that the charge −1": {"HSE06": 1.58, "r²SCAN": 1.56}}}, "reaction_energy_at_mid-gap_eV": {"exchanging atoms with H₂ molecules": {"HSE06": 0.01, "HISS": 0.06, "r²SCAN": 0.01}}, "effect on the gap of Ge": {"bare, it is neutral across the gap; with the passivant, it has a deep level in the gap": ["HSE06", "HISS", "r²SCAN"], "bare, it is neutral across the gap; with the passivant, it has the charge −1 across the gap, as a fixed charge or an ionised acceptor": ["TASK"]}, "lowest_held_charges_as_the_Fermi_level_rises_through_that_gap": {"bare": {"HSE06": ["0"], "HISS": ["0"], "TASK": ["0"], "r²SCAN": ["0"]}, "passivated": {"HSE06": ["+1", "−1"], "HISS": ["+1", "−1"], "TASK": ["−1"], "r²SCAN": ["+1", "−1"]}}, "charge_transition_levels_eV": {"bare": "No deep level was found.", "passivated": {"+1/0, which are never the lowest together in HSE06": {"HSE06": 0.45, "HISS": 0.57, "TASK": -0.18, "r²SCAN": 0.23}, "+1/−1": {"HSE06": 0.26, "HISS": 0.41, "TASK": -0.13, "r²SCAN": 0.05}, "0/−1, which are never the lowest together in HSE06": {"HSE06": 0.07, "HISS": 0.26, "TASK": -0.09, "r²SCAN": -0.13}}}, "agreement_of_the_functionals": {"spread_of_the_binding_energy_at_mid-gap": "0.12 eV, or 5% of HSE06's binding energy", "all_give_the_reaction_with_the_elements_one_sign": true}, "bare_at_mid-gap_in_HSE06": [{"charge": "0", "net_spin_moment_mu_B": 0, "atoms": [{"atom": "Ge89", "bonds_angstrom": {"O192": 1.785, "Ge86": 2.424, "Ge83": 2.46, "Ge96": 2.509}, "bond_angles_degrees": [100.8, 104.0, 106.2, 109.0, 111.3, 124.4], "iao_charge": 0.46, "iao_charge_in_the_clean_stack": 0.46}, {"atom": "Ge96", "bonds_angstrom": {"O150": 1.779, "Ge87": 2.42, "Ge88": 2.441, "Ge89": 2.509}, "bond_angles_degrees": [100.0, 106.4, 106.5, 109.4, 114.4, 119.0], "iao_charge": 0.45, "iao_charge_in_the_clean_stack": 0.45}], "distances_across_the_defect_angstrom": {"Ge89–Ge96": 2.51}, "largest_move_of_a_host_atom_angstrom": {"within 5 Å": 0.01, "beyond": 0.0}, "included_correction_for_periodic_images_eV": 0.0}], "passivated_in_HSE06": [{"charge": "+1", "net_spin_moment_mu_B": 0, "atoms": [{"atom": "H194", "bonds_angstrom": {"O192": 1.006}, "iao_charge": 0.4}, {"atom": "Ge89", "bonds_angstrom": {"O192": 1.98, "Ge86": 2.429, "Ge83": 2.468, "Ge96": 2.507}, "bond_angles_degrees": [98.3, 101.9, 106.7, 108.9, 112.1, 127.6], "iao_charge": 0.35, "iao_charge_in_the_clean_stack": 0.46}, {"atom": "Ge96", "bonds_angstrom": {"O150": 1.78, "Ge87": 2.417, "Ge88": 2.44, "Ge89": 2.507}, "bond_angles_degrees": [101.0, 104.3, 104.5, 107.3, 115.3, 122.5], "iao_charge": 0.47, "iao_charge_in_the_clean_stack": 0.45}], "distances_across_the_defect_angstrom": {"Ge89–Ge96": 2.51}, "new_bonds_angstrom": {"O192–H194": 1.01}, "largest_move_of_a_host_atom_angstrom": {"within 5 Å": 0.29, "beyond": 0.22}, "included_correction_for_periodic_images_eV": 0.08}, {"charge": "0", "net_spin_moment_mu_B": 1, "atoms": [{"atom": "H194", "bonds_angstrom": {"O192": 0.968}, "iao_charge": 0.39}, {"atom": "Ge89", "bonds_angstrom": {"Ge83": 2.442, "Ge86": 2.445, "Ge96": 2.519}, "bond_angles_degrees": [103.4, 104.1, 108.1], "iao_charge": 0.05, "iao_charge_in_the_clean_stack": 0.46}, {"atom": "Ge96", "bonds_angstrom": {"O150": 1.78, "Ge87": 2.427, "Ge88": 2.449, "Ge89": 2.519}, "bond_angles_degrees": [98.7, 108.2, 108.7, 109.3, 113.3, 118.2], "iao_charge": 0.47, "iao_charge_in_the_clean_stack": 0.45}, {"atom": "O192", "bonds_angstrom": {"H194": 0.968, "Ge131": 1.743}, "bond_angles_degrees": [116.9], "iao_charge": -0.79, "iao_charge_in_the_clean_stack": -0.8}], "distances_across_the_defect_angstrom": {"Ge89–Ge96": 2.52}, "new_bonds_angstrom": {"O192–H194": 0.97}, "broken_bonds_angstrom": {"Ge89–O192": 3.02}, "largest_move_of_a_host_atom_angstrom": {"within 5 Å": 1.69, "beyond": 1.62}, "hirshfeld_spins": {"Ge89": 0.47}, "hyperfine_couplings_MHz": [{"atom": "Ge89", "isotope": "Ge-73", "isotropic": -215.9, "principal_values": [-262.6, -192.9, -192.3]}, {"atom": "O192", "isotope": "O-17", "isotropic": -25.7, "principal_values": [-37.5, -19.9, -19.8]}, {"atom": "Ge96", "isotope": "Ge-73", "isotropic": -21.6, "principal_values": [-27.9, -18.5, -18.3]}, {"atom": "Ge75", "isotope": "Ge-73", "isotropic": -25.0, "principal_values": [-27.7, -24.0, -23.2]}], "localised_orbitals": [{"eV": -0.55, "spin": "up", "filling": 1.0, "share_on_the_near_atoms": 0.55, "largest_shares": {"Ge89": 0.3, "Ge83": 0.05, "Ge96": 0.05}}, {"eV": 0.57, "spin": "down", "filling": 0.0, "share_on_the_near_atoms": 0.58, "largest_shares": {"Ge89": 0.29, "Ge96": 0.07, "Ge83": 0.05, "Ge86": 0.04}}], "included_correction_for_periodic_images_eV": 0.0}, {"charge": "−1", "net_spin_moment_mu_B": 0, "atoms": [{"atom": "H194", "bonds_angstrom": {"O192": 0.97}, "iao_charge": 0.37}, {"atom": "Ge89", "bonds_angstrom": {"Ge83": 2.47, "Ge86": 2.48, "Ge96": 2.528}, "bond_angles_degrees": [95.9, 96.0, 99.3], "iao_charge": -0.21, "iao_charge_in_the_clean_stack": 0.46}, {"atom": "Ge96", "bonds_angstrom": {"O150": 1.799, "Ge87": 2.433, "Ge88": 2.463, "Ge89": 2.528}, "bond_angles_degrees": [95.9, 107.0, 110.0, 113.5, 114.4, 114.6], "iao_charge": 0.45, "iao_charge_in_the_clean_stack": 0.45}, {"atom": "O192", "bonds_angstrom": {"H194": 0.97, "Ge131": 1.745}, "bond_angles_degrees": [108.6], "iao_charge": -0.79, "iao_charge_in_the_clean_stack": -0.8}], "distances_across_the_defect_angstrom": {"Ge89–Ge96": 2.53}, "new_bonds_angstrom": {"O192–H194": 0.97}, "broken_bonds_angstrom": {"Ge89–O192": 3.29}, "largest_move_of_a_host_atom_angstrom": {"within 5 Å": 1.84, "beyond": 1.77}, "localised_orbitals": [{"eV": -0.4, "spin": "both", "filling": 1.0, "share_on_the_near_atoms": 0.62, "largest_shares": {"Ge89": 0.26, "Ge86": 0.07, "Ge96": 0.06, "H194": 0.06}}], "included_correction_for_periodic_images_eV": 0.06, "near_atoms_angstrom": {"Ge89": [1.03, 0.2, -0.52], "Ge96": [-0.71, -1.57, -0.99], "H194": [0.8, 1.58, 1.44], "O150": [-1.6, -1.86, 0.55], "Ge86": [0.14, 1.87, -2.12], "O192": [0.77, 1.68, 2.41], "Ge122": [-0.91, -2.27, 2.08], "O146": [-0.62, -0.85, 3.04], "Ge131": [0.85, 0.1, 3.14], "O182": [-1.45, 2.84, 0.73], "O141": [2.18, -0.8, 2.43], "H98": [-3.11, 1.37, 0.22], "Ge83": [2.8, -0.81, -1.92], "Ge87": [-2.64, -0.78, -2.25], "O156": [0.62, -3.12, 1.85], "Ge94": [-1.0, 3.59, -0.82], "Ge88": [0.17, -3.63, -2.01], "Ge127": [-1.73, 3.65, 2.25], "O133": [-2.05, 2.52, 3.54], "O187": [-0.41, 4.67, 2.72], "O138": [0.83, 3.18, 4.84]}}], "hydrogen's_vibrations_in_r²SCAN": {"charge": "−1", "stretches_with_only_that_bond's_atoms_moving_per_cm": [{"bond": "O192–H194", "length_angstrom": 0.973, "with_H": {"harmonic": 3557, "anharmonic_fundamental": 3313}, "with_D": {"harmonic": 2590, "anharmonic_fundamental": 2461}}], "harmonic_modes_of_its_H_with_all_other_atoms_held_per_cm": [340, 955, 3462], "their_zero_point_energy_eV": {"H": 0.295, "D": 0.209}}, "higher_forms_with_the_passivant": {"charge +1": {"r²SCAN": [{"eV_higher": 0.29, "net_spin_moment_mu_B": 0, "new_bonds_angstrom": {"O141–H194": 1.04}}, {"eV_higher": 0.45, "net_spin_moment_mu_B": 0, "new_bonds_angstrom": {"O156–H194": 1.01}}, {"eV_higher": 0.52, "net_spin_moment_mu_B": 0, "new_bonds_angstrom": {"O150–H194": 0.99}}, {"eV_higher": 0.57, "net_spin_moment_mu_B": 0, "new_bonds_angstrom": {"O150–H194": 0.97}}, {"eV_higher": 0.77, "net_spin_moment_mu_B": 0, "new_bonds_angstrom": {"Ge89–H194": 1.7, "Ge96–H194": 1.7}, "broken_bonds_angstrom": {"Ge89–Ge96": 3.38}}, {"eV_higher": 1.08, "net_spin_moment_mu_B": 0, "new_bonds_angstrom": {"Ge89–O150": 2.04, "Ge96–H194": 1.52}, "broken_bonds_angstrom": {"Ge89–Ge96": 3.41}}, {"eV_higher": 1.23, "net_spin_moment_mu_B": 0, "new_bonds_angstrom": {"O192–H194": 1.0}, "broken_bonds_angstrom": {"Ge89–Ge96": 4.78}}]}, "charge 0": {"r²SCAN": [{"eV_higher": 0.72, "net_spin_moment_mu_B": 1, "new_bonds_angstrom": {"O192–H194": 0.98}}, {"eV_higher": 0.81, "net_spin_moment_mu_B": 1, "new_bonds_angstrom": {"O192–H194": 0.97}, "broken_bonds_angstrom": {"Ge131–O192": 2.85}}, {"eV_higher": 0.9, "net_spin_moment_mu_B": 1, "new_bonds_angstrom": {"Ge96–H194": 1.53}, "broken_bonds_angstrom": {"Ge89–Ge96": 3.59}}, {"eV_higher": 0.93, "net_spin_moment_mu_B": 1, "new_bonds_angstrom": {"Ge89–H194": 1.53}, "broken_bonds_angstrom": {"Ge89–Ge96": 4.15}}, {"eV_higher": 1.0, "net_spin_moment_mu_B": 1, "new_bonds_angstrom": {"Ge96–H194": 1.55}, "broken_bonds_angstrom": {"Ge89–Ge96": 4.21}}, {"eV_higher": 1.04, "net_spin_moment_mu_B": 1, "new_bonds_angstrom": {"Ge89–H194": 1.69, "Ge96–H194": 1.71}, "broken_bonds_angstrom": {"Ge89–Ge96": 3.4}}]}, "charge −1": {"r²SCAN": [{"eV_higher": 0.59, "net_spin_moment_mu_B": 0, "new_bonds_angstrom": {"Ge96–Ge122": 2.45, "O150–H194": 0.97}, "broken_bonds_angstrom": {"Ge96–O150": 2.93}}, {"eV_higher": 0.92, "net_spin_moment_mu_B": 0, "new_bonds_angstrom": {"Ge96–H194": 1.53}, "broken_bonds_angstrom": {"Ge89–Ge96": 4.38}}, {"eV_higher": 0.97, "net_spin_moment_mu_B": 0, "new_bonds_angstrom": {"Ge89–H194": 1.53}, "broken_bonds_angstrom": {"Ge89–Ge96": 3.28}}, {"eV_higher": 1.1, "net_spin_moment_mu_B": 0, "new_bonds_angstrom": {"Ge96–H194": 1.54}, "broken_bonds_angstrom": {"Ge89–Ge96": 4.58}}, {"eV_higher": 1.14, "net_spin_moment_mu_B": 0, "new_bonds_angstrom": {"Ge96–H194": 1.54}, "broken_bonds_angstrom": {"Ge89–Ge96": 3.36}}, {"eV_higher": 1.17, "net_spin_moment_mu_B": 0, "new_bonds_angstrom": {"Ge89–H194": 1.53}, "broken_bonds_angstrom": {"Ge89–Ge96": 4.45}}, {"eV_higher": 1.37, "net_spin_moment_mu_B": 0, "new_bonds_angstrom": {"Ge83–H194": 1.61}, "broken_bonds_angstrom": {"Ge74–Ge83": 2.97}}]}}, "charges_tried_and_not_held_with_the_passivant": {"r²SCAN": {"+2": "a hole lay in the stack's own filled states, wholly or in part"}}, "binding_energy_in_a_second_code_eV": {"about": "r²SCAN single points on the same structures, against a free H atom, with both cells in charge 0 and no correction for their images.", "VASP 6.6.1": 2.07, "our DFT code": 2.06}, "run_times": ["r²SCAN relaxation in our DFT code, 37 runs (193 to 194 atoms): 119 to 2,552 s each on 16 vCPUs (AMD EPYC, AMD EPYC 9755, Intel Xeon).", "search of the defect's forms with the learned potential PET-MAD, 6 runs (193 to 194 atoms): 108 to 659 s each on 16 vCPUs (AMD EPYC, Intel Xeon).", "r²SCAN single point with a search for lower states in our DFT code, 7 runs (193 to 194 atoms): 159 to 633 s each on 16 vCPUs (AMD EPYC, Intel Xeon, Intel Xeon Platinum 8488C).", "r²SCAN rough single points on the proposed forms in our DFT code, 15 runs (193 to 194 atoms): 27 to 185 s each on 16 vCPUs (AMD EPYC, AMD EPYC 9755, Intel Xeon, Intel Xeon 6975P-C).", "relaxations with a learned potential, and not DFT, 15 runs (193 to 194 atoms): 4 to 15 s each on one shared H100.", "HSE06 relaxation in our DFT code, 6 runs (193 to 194 atoms): 305 to 1,253 s each on 32 vCPUs (AMD EPYC, AMD EPYC 9755, Intel Xeon).", "HSE06 single point with a search for lower states in our DFT code (193 atoms): 48 s on one H200.", "HSE06 single point with a search for lower states in our DFT code (193 atoms): 1,381 s on 32 vCPUs (AMD EPYC 9755).", "HISS single point with a search for lower states in our DFT code (193 atoms): 892 s on 32 vCPUs (AMD EPYC).", "HISS single point with a search for lower states in our DFT code (193 atoms): 60 s on one H200.", "TASK single point with a search for lower states in our DFT code, 2 runs (193 atoms): 150 to 205 s each on 16 vCPUs (AMD EPYC).", "r²SCAN relaxation in our DFT code, 40 runs (193 to 194 atoms): 12 to 37 s each on one H100.", "r²SCAN single point with a search for lower states in our DFT code, 3 runs (194 atoms): 13 to 15 s each on one H100.", "HSE06 relaxation in our DFT code, 5 runs (194 atoms): 18 to 55 s each on one H100.", "HSE06 single point with a search for lower states in our DFT code, 6 runs (194 atoms): 42 to 47 s each on one H100.", "HISS single point with a search for lower states in our DFT code, 3 runs (194 atoms): 57 s each on one H100.", "TASK single point with a search for lower states in our DFT code, 3 runs (194 atoms): 13 to 16 s each on one H100.", "r²SCAN displacements of hydrogen in our DFT code (194 atoms): 1,007 s on 16 vCPUs (AMD EPYC 9755)."]}